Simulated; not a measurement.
{"molecule": "SnCpCl3", "what": "The cross section and rate for the ionisation of trichloro(cyclopentadienyl)tin by electrons, with its polarisability, in the gas", "formula": "C5H5Cl3Sn", "ligands": {"Cp": "cyclopentadienyl"}, "about": "Each species is calculated as one molecule in vacuum, in its lowest form found. Molecules are chosen to fill series, and some have never been made.", "series": ["The ions of MCpCl3, in the gas", "The ions of SnCl3X, in the gas"], "method": {"structure": "The lowest form found of the neutral, a singlet, from starts that the learned potential OrbMol-v2 proposed. It was relaxed in ωB97X-D3(BJ), in PySCF.", "cross_section": "The binary-encounter-Bethe (BEB) model of Kim and Rudd (Phys. Rev. A 50, 3954), a formula with no fitted constant, on the binding and kinetic energies of Hartree–Fock orbitals from PySCF 2.15.1. Those are in def2-TZVP. The level with the largest share (99%) of the orbital that ωB97X-D3(BJ)'s ion lacks is moved to ωB97M-V's vertical ionisation energy, as is any that lies above that, and the others keep Hartree–Fock's energies, which are often too deep. The rates depend strongly on those levels, so they're rougher than the peak. It's the total over all the ions that a collision gives, but leaves out excitation followed by autoionisation. Orbitals of like energies are listed together. Atoms beyond Ne have that basis uncontracted, and SBKJC core potentials, after Huo and Kim (Chem. Phys. Lett. 319, 576). Ionisation from those cores is left out.", "on_G₀W₀'s_levels": "The same sum, on ωB97X-D3(BJ)'s orbitals in that basis, with their binding energies from PySCF's G₀W₀ (density-fitted, by analytic continuation), and with no level moved. Each estimates a band of the photoelectron spectrum, without spin–orbit coupling, though beyond about 20 eV a real band often breaks up into satellites. Levels that DFT puts deeper than 40 eV only keep DFT's energies, and are marked so. A level's make-up is Löwdin's, in the free atoms' orbitals.", "dipole_and_polarisability": "ωB97M-V without its VV10 term, in PySCF, with all electrons in x2c-TZVPPall and diffuse functions. The polarisability is the electronic part alone, from the dipole in small static fields."}, "checks_against_measurements": ["On 13 measured peak cross sections of main-group molecules (etchants, CO2 and halides of Si, Ga, Ge and Sn), BEB on Hartree–Fock's levels is off by a mean of 1.54 Å² (20.6%), and it misses the limits that were set beforehand (20% in values, 50% in their differences, and 85% of those with the right sign). Its mean signed error is -9.8%, and its largest is 3.71 Å². Its differences between related molecules are 38% off, and 10 of the 11 that are clearly not zero have the right sign. On those 13, BEB on G₀W₀'s levels is off by 22.7%, and misses the limits too. On 7 more (alcohols, oxides of nitrogen and C2H2), which are too few to judge, the two are off by 12.5% and 20.6%, or 16.1% and 19.5% with a rough value for SiMe4.", "The rates, and the cross sections away from the peak, aren't checked.", "On 240 measured photoelectron bands up to 20 eV, of 50 small closed-shell molecules with no metal (matched in order), G₀W₀ is off by a mean of 0.24 eV (1.6%) and at most 1.0 eV, which passes the limit of 3% that was set beforehand. On 58 measured first bands of closed shells, many with heavy atoms, G₀W₀ is off by a mean of 0.15 eV (1.3%) and at most 0.5 eV, which passes the limit of 3% that was set beforehand. Radicals' aren't checked.", "On 16 measured polarisabilities (of hydrides, halides, three metallocenes and OsO4), ωB97M-V is off by a mean of 0.31 Å³ (3.6%), which passes the limit of 6% that was set beforehand, as do its trends. It had no case like this one, so this counts as unchecked."], "vertical_ionisation_energy_eV": {"ωB97M-V": 8.96, "PBE0-D3(BJ)": 8.88, "r²SCAN-D4": 8.8, "B2GP-PLYP-D3(BJ)": 9.02}, "Hartree–Fock_orbitals_[binding_eV,kinetic_eV,electrons]": [[9.2, 29.0, 2, "moved to the ionisation energy"], [10.6, 27.3, 2], [12.6, 23.8, 6], [13.0, 23.0, 6], [14.3, 23.8, 4], [14.6, 26.7, 2], [14.9, 31.1, 2], [15.0, 35.4, 2], [15.9, 34.8, 2], [16.0, 28.1, 2], [18.2, 17.6, 2], [19.7, 25.8, 2], [20.6, 35.1, 2], [21.1, 35.4, 2], [26.8, 40.7, 4], [29.4, 14.6, 4], [30.1, 13.4, 2], [32.2, 37.6, 2], [306.4, 435.9, 10]], "BEB_cross_section_Å²": {"10 eV": 0.191, "12 eV": 0.745, "15 eV": 2.84, "20 eV": 7.97, "30 eV": 15.2, "50 eV": 21.2, "70 eV": 22.4, "100 eV": 21.6, "200 eV": 16.8, "500 eV": 9.71, "1000 eV": 5.85}, "its_peak": {"eV": 72, "Å²": 22.4}, "BEB_rate_coefficient_for_Maxwellian_electrons_m³_per_s": {"kT = 2 eV": {"value": 5e-16, "with_the_methods'_highest_and_lowest_ionisation_energies": [4.9e-16, 5.3e-16]}, "kT = 3 eV": {"value": 4.2e-15, "with_the_methods'_highest_and_lowest_ionisation_energies": [4.1e-15, 4.3e-15]}, "kT = 5 eV": {"value": 2.8e-14, "with_the_methods'_highest_and_lowest_ionisation_energies": [2.8e-14, 2.9e-14]}, "kT = 10 eV": {"value": 1.5e-13, "with_the_methods'_highest_and_lowest_ionisation_energies": [1.5e-13, 1.5e-13]}}, "on_G₀W₀'s_levels": {"G₀W₀_levels_[binding_eV,kinetic_eV,electrons,make-up]": [[9.2, 31.0, 2, "96% C 2p"], [10.3, 28.7, 2, "70% C 2p, 20% Cl 3p"], [11.8, 24.0, 6, "99% Cl 3p"], [12.2, 23.2, 6, "89% Cl 3p"], [13.3, 30.4, 4, "46% C 2p, 34% Cl 3p"], [13.6, 29.9, 2, "57% C 2p, 26% Cl 3p"], [13.7, 27.7, 4, "43% Cl 3p, 36% C 2p"], [14.5, 35.7, 2, "70% C 2p, 26% H 1s"], [14.7, 25.9, 2, "58% C 2p, 21% Cl 3p"], [16.9, 18.6, 2, "32% Cl 3p, 26% C 2p"], [17.8, 26.0, 2, "57% C 2p, 26% H 1s"], [18.4, 35.9, 2, "51% C 2p, 24% C 2s"], [18.8, 35.5, 2, "44% C 2p, 26% C 2s"], [23.0, 41.3, 4, "54% C 2s, 29% C 2p"], [24.8, 14.7, 4, "88% Cl 3s"], [25.5, 13.6, 2, "79% Cl 3s"], [27.2, 37.6, 2, "65% C 2s, 22% C 2p"], [280.4, 435.4, 10, "99% C 1s", "DFT's"]], "BEB_cross_section_Å²": {"10 eV": 0.14, "12 eV": 0.764, "15 eV": 3.87, "20 eV": 9.82, "30 eV": 18.0, "50 eV": 24.3, "70 eV": 25.3, "100 eV": 24.2, "200 eV": 18.7, "500 eV": 10.7, "1000 eV": 6.41}, "its_peak": {"eV": 68, "Å²": 25.3}, "BEB_rate_coefficient_for_Maxwellian_electrons_m³_per_s": {"kT = 2 eV": 6e-16, "kT = 3 eV": 5.2e-15, "kT = 5 eV": 3.5e-14, "kT = 10 eV": 1.8e-13}, "agreement": "Its first level, at 9.15 eV, is 2% above ωB97M-V's vertical ionisation energy. Its peak is 13% above that on Hartree–Fock's levels, and its rate at kT = 3 eV is 24% above theirs."}, "in_ωB97M-V": {"dipole_moment_D": 2.98, "mean_polarisability_Å³": 20.1}, "atoms_in_ωB97X-D3(BJ)_Å": "Sn 0.000 0.000 0.000; C 0.932 2.614 0.699; C -0.364 2.097 0.176; C -0.406 2.546 -1.245; C 0.776 3.154 -1.532; C 1.603 3.197 -0.331; H 1.272 2.493 1.729; H -1.267 2.199 0.794; H -1.241 2.363 -1.924; H 1.071 3.548 -2.506; H 2.606 3.625 -0.280; Cl -1.787 -1.069 -0.976; Cl 0.293 -0.964 2.067; Cl 1.854 -0.481 -1.248", "run_times": ["ωB97X-D3(BJ) relaxations of a neutral species, with its vibrations, and its single points in four functionals and with spin–orbit coupling, and its ions at that structure, its Hartree–Fock orbitals and its dipole in small fields, in PySCF (14 atoms): 1,268 s on 8 vCPUs (Intel Xeon).", "ωB97X-D3(BJ) single points of a neutral and its cation, with the neutral's Hartree–Fock orbitals and G0W0 levels, in PySCF (14 atoms): 248 s on 8 vCPUs (AMD EPYC)."]}